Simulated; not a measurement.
{"formula": "Nb7Ru6B8", "space_group": "P6/m", "property": "relaxed structure and formation energy", "method": {"name": "r²SCAN", "program": "dft", "known_error": "On alloys and other crystals with few anions or none in our tests, it missed measured formation enthalpies by 0.05 eV per atom and volumes by 1.5% on average. Its competing phases and elements may have used one too. Put on one zero, their energies agreed within 0.13 meV per atom in nine of ten, but about one magnetic run in fifty ended in another state."}, "notes": ["A learned potential took the relaxation's first steps, and DFT finished it. No distortion of lower symmetry was looked for, except any that an order of spins or orbitals brings, so the crystal may be unstable against one.", "The hull is built from a list of measured and predicted phases of these elements, in the same method. Most of those were relaxed by a learned potential and then loosely by DFT, which in a few left the potential's cell as it was.", "In our tests the cohesive energies of 22 transition metals missed by 0.4 eV per atom on average, and a compound carries its elements' errors in proportion.", "The states at the Fermi level are averaged over about 0.1 eV.", "A label such as Nb1 counts that element's sites, in the structure's order.", "The formation energy is relative to bcc Nb, hcp Ru and α-rhombohedral B.", "Our list of phases has no other structure of this formula, so none was compared."], "structure": {"cell": {"a": 9.548, "c": 3.111}, "sites": [["Nb", "1a", 0, 0, 0], ["Nb", "6j", 0.0863, 0.3629, 0], ["Ru", "6k", 0.1543, 0.6404, 0.5], ["B", "2c", "1/3", "2/3", 0], ["B", "6k", 0.0653, 0.8467, 0.5]], "relaxed_in": "r²SCAN", "before_relaxation": {"source": "a calculated one from the Materials Project", "space_group": "P6/m", "cell": {"a": 9.635, "c": 3.125}, "sites": [["Nb", "1a", 0, 0, 0], ["Nb", "6j", 0.0852, 0.3615, 0], ["Ru", "6k", 0.1544, 0.6399, 0.5], ["B", "2c", "1/3", "2/3", 0], ["B", "6k", 0.0658, 0.8476, 0.5]]}}, "values": {"formation_energy_eV_per_atom": -0.673, "energy_above_hull_meV_per_atom": 0, "cohesive_energy_eV_per_atom": 6.97, "band_gap_eV": 0.0, "states_at_fermi_level_per_eV_per_atom": 0.39, "unenhanced_sommerfeld_coefficient_mJ_per_K2_per_mol_of_atoms": 0.92, "density_g_per_cm3": 9.08, "volume_Å3_per_atom": 11.69, "magnetic_order": "none", "dimensions_of_bonding": 3, "is_polar": false, "nearest_neighbours_Å": {"B–B": 1.86, "Ru–B": 2.23, "Nb–B": 2.37}, "neighbours": {"Nb1": "12 B at 2.42 Å and 8 Nb (2 at 3.11 and 6 at 3.14 Å)", "Nb2": "5 B (4 at 2.37 and 1 at 2.67 Å), 6 Ru (2 at 2.75, 2 at 2.76 and 2 at 2.85 Å) and 5 Nb (2 at 3.11 and 3 at 3.14 Å)", "Ru": "3 B (2 at 2.23 and 1 at 2.51 Å, the nearest two 88° apart), 6 Nb (2 at 2.75, 2 at 2.76 and 2 at 2.85 Å) and 5 Ru (2 at 2.77, 1 at 2.82 and 2 at 3.11 Å)", "B1": "6 Ru at 2.23 Å and 3 Nb at 2.67 Å", "B2": "2 B at 1.86 Å (120° apart), 6 Nb (4 at 2.37 and 2 at 2.42 Å) and 1 Ru at 2.51 Å"}, "lowest_mixture_of_other_formulas": [{"formula": "NbRuB", "space_group": "Pmma", "share_of_atoms": 0.786, "formation_energy_eV_per_atom": -0.627, "structure_is_from": "the Materials Project"}, {"formula": "Nb3B4", "space_group": "Immm", "share_of_atoms": 0.167, "formation_energy_eV_per_atom": -0.837, "structure_is_from": "the Materials Project"}, {"formula": "RuB", "space_group": "P-6m2", "share_of_atoms": 0.048, "formation_energy_eV_per_atom": -0.356, "structure_is_by_analogy": true}], "energy_above_that_mixture_meV_per_atom": -24}, "notes_on_the_results": {"notes": ["The relaxed crystal is itself among the listed phases, one from the Materials Project, and the Materials Project or the COD lists a sample in its space group.", "No lower state came from starting with parallel or opposed spins."]}, "run_times": {"relaxation_and_ground_state": ["r²SCAN single point, 3 runs (21 atoms): from 10 s (192 k-points, light settings) to 20 s (72 k-points, spin-polarised) on 4 vCPUs (AMD EPYC), summing to 41 s.", "r²SCAN single point, 9 runs: from 6 s to 25 s (both of those: 21 atoms, 176 k-points, spin-polarised, light settings) on 16 vCPUs (AMD EPYC), summing to 2.0 min.", "r²SCAN relaxation (21 atoms, 192 k-points, 8 steps): 13 s on 16 vCPUs (AMD EPYC).", "r²SCAN single point with band energies (21 atoms, 208 k-points, bands at 131 k-points): 12 s on 16 vCPUs (AMD EPYC).", "Together these used 42 vCPU-minutes."]}}